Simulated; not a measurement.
{"formula": "Fe2CoPt3", "space_group": "Cmmm", "property": "orbital make-up of the electronic states", "method": {"name": "r²SCAN, with Löwdin's projections of the states", "program": "our DFT code", "known_error": "In our tests on 61 crystals, our DFT code and VASP agreed within 0.05 eV on a centre and 1 point on a share nine times in ten, but another choice of orbitals often changes a share by 10 to 60% of itself, and typically moves a centre by 0.1 eV, or by 0.3 for an early metal's d and 0.7 for a metal's p."}, "notes": ["Our DFT code projects the states on free atoms' orbitals, made orthogonal by Löwdin's method, and our own script averages over energy, so counts and shares are approximate.", "A shell's centre is the mean energy of the middle 80% of its filled states, over all its element's atoms, and its marks are the means around their 10% and 90% points. Its count includes its share of the bonds, so a formally empty shell has one too.", "Energies are from the Fermi level, and states are counted down to −12 eV. A shell may have gaps between its marks, so its centre is a mean and needn't be a level. Weight in a distant band can pull a mark far out, and the centre too.", "Densities of states are of both spins, and are converged to about 5%, except beside narrow peaks and in dips. Those at the Fermi level are averaged over about 0.1 eV, so beside a steep edge they take in its tail.", "The rest of the states lies in shells that aren't named, such as most elements' outer s, or in no orbital, as between the atoms. Most metals' empty p shells aren't projected on, so their neighbours' counts and shares take in part of that weight.", "These states are calculated without spin–orbit coupling, which would split Pt 5d.", "The remaining notes are on the crystal's structure and ground state.", "r²SCAN puts the magnetic metals Cr, Fe and Co too low in energy beside many of their compounds, so one that has been made can seem unstable, most of all where that element is among its competing phases.", "r²SCAN can give a metal moments that are too large, or that the real one lacks, and can choose the wrong order."], "structure": {"cell": {"a": 3.827, "b": 11.554, "c": 7.458}, "sites": [["Fe", "2a", 0, 0, 0], ["Fe", "2d", 0, 0, 0.5], ["Fe", "4i", 0, 0.3337, 0], ["Co", "4j", 0, 0.331, 0.5], ["Pt", "4l", 0, 0.5, 0.2517], ["Pt", "8n", 0, 0.1668, 0.252]], "relaxed_in": "r²SCAN", "starting_structure": "a calculated one from the Alexandria database"}, "values": {"filled_shells": {"Fe 3d": {"electrons_per_atom": 6.5, "centre_eV": -3.36, "lower_mark_eV": -5.6, "upper_mark_eV": -0.8}, "Co 3d": {"electrons_per_atom": 7.6, "centre_eV": -2.61, "lower_mark_eV": -5.0, "upper_mark_eV": -0.6}, "Pt 5d": {"electrons_per_atom": 9.0, "centre_eV": -3.78, "lower_mark_eV": -6.1, "upper_mark_eV": -1.4}}, "states_at_the_fermi_level_per_eV_per_atom": 0.65, "mean_states_per_eV_per_atom_in_ranges_from_the_fermi_level": {"−1.5 to 0 eV": 1.02, "−0.3 to 0 eV": 0.71, "0 to 0.3 eV": 0.58, "0 to 1.5 eV": 0.84}, "shares_at_the_fermi_level_percent": {"Fe 3d": 34, "Co 3d": 30, "Pt 5d": 20, "the rest": 16}, "states_at_the_fermi_level_per_eV_per_atom_of_its_element": {"Fe 3d": 0.67, "Co 3d": 1.15, "Pt 5d": 0.25}}, "ground_state": {"method": "r²SCAN", "program": "our DFT code", "energy_above_hull_meV_per_atom": 24, "magnetic_order": "ferromagnetic"}, "notes_on_the_results": {"notes": ["Within 1.5 eV of the Fermi level the density of states, per eV and atom and averaged over about 0.1 eV, is highest (1.59) at −1.25 eV. Within 1.5 eV of the Fermi level it is lowest (0.38) at +0.45 eV."]}, "run_times": {"this_property": ["Our DFT code, r²SCAN single point with density of states (12 atoms, 500 k-points, 2,916-point k-mesh for the density of states, spin-polarised): 1.7 min on 16 vCPUs (AMD EPYC)."]}}